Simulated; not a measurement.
{"title": "GaBr₃ leaving (*Br)(*SbH)GaBr₂, on bare GaSb(110) (after 3 HBr)", "sort": "desorption of a product", "process": "chemical etching, by neutral molecules or atoms in a vacuum, with no ions, light or solvent", "equation": "(*Br)(*SbH)GaBr₂ → the surface without it + GaBr₃(g)", "notation": "A star marks an atom that is bound to the rest of the solid, a dot a dangling bond, and (g) one molecule or atom in the gas.", "surface": "bare GaSb(110). The surface had already been through *Ga + *Sb + HBr(g) → *Ga–Br + *Sb–H. Then came *GaBr + *Sb + HBr(g) → *GaBr–Br + *Sb–H. Then came *GaBr₂ + *Sb + HBr(g) → *GaBr₂–Br + *Sb–H. Each earlier step gave the lowest such product that a search found, whatever its barrier. A freer search of one of those steps ended with another bond broken, and the search for this step didn't start from that form, whatever its energy.", "series": [{"series": "A surface atom desorbs with its end groups (the earlier steps: 3 × HBr on one cation; what leaves with it: Br₃)", "what_changes": "the surface and its site", "here": "bare GaSb(110); Ga"}, {"series": "A surface atom desorbs with its end groups (the surface: bare GaSb(110); the earlier steps: 3 × HX on one Ga; what leaves with it: X₃; the atom: Ga)", "what_changes": "the halogen X", "here": "Br"}], "method": {"slab": "The slab was cut from the bulk crystal, with 5 atomic layers and a bare, relaxed back. The lowest 2 are held. For this record DFT relaxed all but the 24 held atoms of the slab's 66 (Ga₃₀Sb₃₀H₃Br₃), in a periodic cell of 12.95 by 12.21 Å at 90° (1.58 nm²) that is 25 Å high.", "dft": "Plane-wave PAW DFT, with a cutoff of 510 eV (around which the plane waves fade out), a 2×2 mesh of k-points shifted from Γ by 0.5 and 0.5 of a step, Gaussian smearing of 0.01 eV and a dipole correction. Each gas is one molecule in a box, at the same cutoff. Structures were converged on r²SCAN+rVV10's own forces, to 0.03 eV/Å unless a doubt says otherwise, by our optimiser, in which a learned potential only chooses the next point. Each energy is then a single point with a search for lower electronic states, magnetic ones included. The values in HSE06-D3(BJ), rev-vdW-DF2, RPBE and ωB97M-V are such single points on r²SCAN+rVV10's structures, and not those methods' own minima or saddles. RPBE has no dispersion term, so can put a state that dispersion binds, as it does a large adsorbed molecule, far too high.", "search": "Paths were searched with the potential PET-MAD (PET-MAD-S 1.6, learned from r²SCAN without spin), with D3(BJ) added. From 1 choice of reacting atoms it relaxed 80 poses with the bonds half made, tried to climb from 2 of them to saddles, and drove the bonds from 10 other starts, and found 10 paths, repeats included. One of the lowest paths was then tried in DFT. A lower path, or another reaction altogether, may exist. Beside those counts, a second search from 22 new starts, with another learned potential, offered DFT no further path. The lowest product was also sought by a second search, from new starts.", "zero_point_terms": "They are harmonic, from the vibrations of 10 atoms at and around the reacting bonds, with all the others held.", "warnings": "The optimiser's points go through the program's interface for dynamics, which can warn of a trajectory's energy whenever the search jumps to an unrelated structure. A real change of electronic state at a given structure shows against its single point, and is then listed as a doubt."}, "known_errors": ["This sort of step hasn't been checked against measurements. Where 17 saddles from the same search were set against experiments, mostly for small molecules on silicon and metals, r²SCAN+rVV10's energy from the gas was off by 0.38 eV on average (70% of their mean size), and too low in 16.", "In a random 44 steps with a whole barrier, a harder search from another seed moved that by a mean 0.04 eV (3%), and lowered no highest saddle by over 0.05 eV, but in two it found only a barrier 0.3 or 0.5 eV (5 or 48%) higher. Of eight with a partial or stray path, it lowered one by 1.05 eV (75% of those barriers' mean). Of 11 with no barrier, it gave a saddle in one. ", "Energies are electronic ones, extrapolated to no smearing, with no zero-point, thermal or entropy terms and no spin–orbit coupling. They hold for this slab and coverage, and the slab's size wasn't varied for this case.", "A surface that earlier steps prepared may not be in its lowest form. "], "reacting_bonds": {"mechanism_searched": "The reacting Ga atom and its Br₃ are drawn away from every atom that holds them. They may rest on others before they desorb.", "site_and_mechanism": "directly", "bonds_to_break": ["Ga49–Sb59", "Br65–Ga53"]}, "outcome": "No saddle was found. The atoms were dragged into the product's bonding, and fell out of it when they were let go. So as far as it was followed, the step needs only the rise to the products apart. The rest of the way to the gas wasn't calculated.", "values": [{"quantity": "rise with no saddle", "definition": "The energy of the products apart less that of the surface before the step. r²SCAN+rVV10 found no saddle on the way. The other methods didn't test for one.", "eV": {"r²SCAN+rVV10": 1.47, "HSE06-D3(BJ)": 1.8, "rev-vdW-DF2": 1.28, "RPBE": 0.34, "ωB97M-V": 1.5}, "agreement": "The slab's 4 methods with dispersion span 0.52 eV, or 35% of r²SCAN+rVV10's value.", "zero_point_term_to_add_eV": {"r²SCAN+rVV10": -0.02}}, {"quantity": "reaction energy", "definition": "The energy of the products apart less that of the surface before the step. It's negative where the step releases energy. The surface after is the lowest of 2 relaxed forms.", "eV": {"r²SCAN+rVV10": 1.47, "HSE06-D3(BJ)": 1.8, "rev-vdW-DF2": 1.28, "RPBE": 0.34, "ωB97M-V": 1.5}, "agreement": "The slab's 4 methods with dispersion agree on the sign, and span 0.52 eV, or 35% of r²SCAN+rVV10's value. RPBE, without dispersion, has the same sign as r²SCAN+rVV10.", "zero_point_term_to_add_eV": {"r²SCAN+rVV10": -0.02}}], "notes": ["A separate search over sites and conformers found no product of this equation alone that lies more than 0.05 eV below this path's."], "states": {"about": "All of these are r²SCAN+rVV10's, unless a key names another method. An atom's number is its place in the cell, and a bonded neighbour is any atom within about 1.3 times the sum of the covalent radii, which at a saddle can be a mere contact. Energies count from the surface before the step, with any arriving gas far away. Stiff vibrations are the harmonic ones above 1300 cm⁻¹, of the atoms around the reacting bonds alone. A slab's gap and edges are those of the whole thin slab at its k-points, surface states and underside included, so they aren't the material's own. Those points omit Γ, so they can overstate even the slab's gap, and serve only to compare states. Where a molecule has no bound empty level, its LUMO is a state of its box. The dipole is the whole cell's, and is positive where its positive end is on top.", "in_order": [{"state": "the surface before the step", "is": "a minimum", "energy_eV": 0.0, "lengths_Å": {"Ga49–Sb59": 2.65, "Br65–Ga53": 2.58}, "stiff_vibrations_per_cm": [1917], "bonded_neighbours_Å": {"Ga49": "Br63 2.30, Br61 2.31, Br65 2.53, Sb59 2.65", "Ga53": "Br65 2.58, Sb57 2.61, Sb47 2.62, Sb59 2.65", "Sb59": "H64 1.71, Ga53 2.65, Ga49 2.65, Ga38 2.68", "Br65": "Ga49 2.53, Ga53 2.58"}, "bader_charges_e": {"Ga49": 1.16, "Ga53": 0.49, "Sb59": 0.05, "Br65": -0.54}, "gap_eV": {"r²SCAN+rVV10": 1.31, "HSE06-D3(BJ)": 1.66}, "band_edges_from_the_vacuum_eV": {"r²SCAN+rVV10": {"highest_filled": -5.58, "lowest_empty": -4.26}, "HSE06-D3(BJ)": {"highest_filled": -5.72, "lowest_empty": -4.06}}, "dipole_e_Å": -0.38}, {"state": "the path's start", "is": "a minimum", "energy_eV": 0.0, "lengths_Å": {"Ga49–Sb59": 2.65, "Br65–Ga53": 2.58}}, {"state": "the path's end", "is": "no minimum, but the point to which the atoms were dragged", "energy_eV": 1.12, "lengths_Å": {"Ga49–Sb59": 4.37, "Br65–Ga53": 4.47}}, {"state": "the surface after the step", "is": "a minimum", "stiff_vibrations_per_cm": [1842], "bonded_neighbours_Å": {"Ga53": "Sb57 2.60, Sb59 2.61, Sb47 2.62", "Sb59": "H64 1.73, Ga53 2.61, Ga38 2.66"}, "bader_charges_e": {"Ga53": 0.31, "Sb59": 0.15}, "gap_eV": {"r²SCAN+rVV10": 1.31, "HSE06-D3(BJ)": 1.64}, "band_edges_from_the_vacuum_eV": {"r²SCAN+rVV10": {"highest_filled": -4.95, "lowest_empty": -3.64}, "HSE06-D3(BJ)": {"highest_filled": -5.07, "lowest_empty": -3.42}}, "dipole_e_Å": 0.17}, {"state": "the leaving gas", "is": "a molecule of GaBr₃", "bonded_neighbours_Å": {"Ga49": "Br65 2.25, Br63 2.25, Br61 2.25", "Br65": "Ga49 2.25"}, "bader_charges_e": {"Ga49": 1.37, "Br65": -0.46}, "homo_lumo_gap_eV": {"r²SCAN+rVV10": 4.73, "HSE06-D3(BJ)": 5.56}}]}, "structures": {"about": "Positions in Å of the reacting groups and the atoms that hold them, with the vacuum along +z. The minima and saddles are r²SCAN+rVV10's. The slab is periodic in its plane, so two bonded atoms may be printed a cell apart.", "the path's start": "Ga38 2.27 6.13 12.62; Sb47 -0.03 1.49 12.74; Ga49 2.69 3.11 16.88; Ga53 -0.21 3.25 14.67; Sb57 -2.25 4.78 15.24; Sb59 2.01 4.68 14.86; Br61 4.25 1.41 16.84; Br63 2.75 4.36 18.81; H64 1.38 5.91 15.87; Br65 0.46 1.93 16.79", "the surface after the step": "Ga38 15.11 5.97 12.81; Sb47 12.96 1.50 12.75; Ga53 12.91 3.52 14.41; Sb57 10.79 4.80 15.19; Sb59 15.21 4.57 15.07; H64 14.36 5.86 15.85"}, "run_times": ["search for the lowest product with the learned potential PET-MAD and D3(BJ), 5 runs (62 to 66 atoms): 72 to 164 s each on 16 vCPUs (AMD EPYC, Intel Xeon).", "r²SCAN+rVV10 relaxation, with the learned potential PET-MAD choosing the steps, 11 runs (60 to 66 atoms): 48 to 136 s each on 16 vCPUs (AMD EPYC, AMD EPYC 9755, Intel Xeon).", "r²SCAN+rVV10 single point, with a search for lower electronic states, 14 runs (60 to 66 atoms): 93 to 294 s each on 16 vCPUs (AMD EPYC, Intel Xeon).", "r²SCAN+rVV10 relaxation of a molecule in the DFT code, with the learned potential PET-MAD choosing the steps, 3 runs (2 to 4 atoms): 11 to 41 s each on 8 vCPUs (AMD EPYC, AMD EPYC 9755, Intel Xeon 6975P-C).", "r²SCAN+rVV10 single point of a molecule in the DFT code, with a search for lower electronic states, 3 runs (2 to 4 atoms): 13 to 32 s each on 8 vCPUs (AMD EPYC, AMD EPYC 9755, Intel Xeon 6975P-C).", "relaxations with the learned potential PET-MAD and D3(BJ) (66 atoms): 74 s on 8 vCPUs (AMD EPYC).", "search for the step's paths with the learned potential PET-MAD and D3(BJ) (66 atoms): 186 s on 16 vCPUs (Intel Xeon).", "starts for a second search with the learned potential PET-MAD and D3(BJ) (66 atoms): 115 s on 8 vCPUs (AMD EPYC).", "searches for saddles and their ends with a learned potential, and not DFT (66 atoms): 12 s on one shared H100.", "r²SCAN+rVV10 search for saddles and their ends in the DFT code, with the learned potential PET-MAD choosing the steps (66 atoms): 716 s on 16 vCPUs (AMD EPYC).", "first guesses at the step's saddles with the learned potential PET-MAD and D3(BJ) (66 atoms): 136 s on 16 vCPUs (AMD EPYC).", "relaxations with a learned potential, and not DFT (62 atoms): 2 s on one shared H100.", "checks of the proposed structures with the learned potential PET-MAD and D3(BJ) (66 atoms): 32 s on 8 vCPUs (AMD EPYC).", "rev-vdW-DF2 single point of a molecule in the DFT code, with a search for lower electronic states (4 atoms): 22 s on 8 vCPUs (Intel Xeon).", "RPBE single point of a molecule in the DFT code, with a search for lower electronic states (4 atoms): 7 s on 8 vCPUs (AMD EPYC 9755).", "HSE06-D3(BJ) single point of a molecule in the DFT code, with a search for lower electronic states (4 atoms): 27 s on 8 vCPUs (Intel Xeon).", "ωB97M-V single point of a molecule in the DFT code, with a search for lower electronic states (4 atoms): 58 s on 8 vCPUs (Intel Xeon).", "rev-vdW-DF2 single point, with a search for lower electronic states, 2 runs (62 to 66 atoms): 70 to 159 s each on 16 vCPUs (AMD EPYC, AMD EPYC 9755).", "RPBE single point, with a search for lower electronic states, 2 runs (62 to 66 atoms): 62 to 141 s each on 16 vCPUs (AMD EPYC, Intel Xeon Platinum 8488C).", "HSE06-D3(BJ) single point, with a search for lower electronic states, 2 runs (62 to 66 atoms): 23 to 25 s each on one H100.", "ωB97M-V single point, with a search for lower electronic states, 2 runs (62 to 66 atoms): 69 s each on one H100.", "r²SCAN+rVV10 force constants by finite differences in the DFT code, 2 runs (62 to 66 atoms): 453 to 1,787 s each on 16 vCPUs (AMD EPYC, Intel Xeon).", "r²SCAN+rVV10 force constants by finite differences in the DFT code (4 atoms): 87 s on 8 vCPUs (AMD EPYC 9755)."]}